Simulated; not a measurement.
{"formula": "RbK3Cd2Pb2", "space_group": "Pm", "property": "Bader charges", "method": {"name": "r²SCAN, with Bader's analysis of the density", "program": "our DFT code", "known_error": "In our tests on over 100 crystals, our DFT code's and VASP's mean charges of an element differed by 0.01 e in the median, and by about 0.3 e at most, in perchlorates, where our DFT code's match a calculation with all the electrons."}, "notes": ["A Bader charge is not an oxidation state: in a salt it's usually smaller, and in an alloy it also counts how the atoms share the space.", "Our own script averages the atoms' charges, and gives any maximum of the density on a bond between two like atoms of a non-metal or metalloid to those atoms.", "The values leave out spin–orbit coupling.", "The remaining notes are on the crystal's structure and ground state.", "The ground state's two gaps alone don't show whether spin–orbit coupling has inverted the bands.", "Without spin–orbit coupling, the gap in r²SCAN of a compound of Pb, Bi or Po can be far wider than the real one, as it is in PbTe and Bi₂Te₃."], "structure": {"cell": {"a": 6.995, "b": 6.573, "c": 7.16, "beta": 104.21}, "sites": [["Rb", "1a", 0, 0, 0], ["K", "1a", 0.3481, 0, 0.6565], ["K", "1b", 0.0643, 0.5, 0.3601], ["K", "1b", 0.7126, 0.5, 0.6995], ["Cd", "2c", 0.5348, 0.2501, 0.1783], ["Pb", "1a", 0.7941, 0, 0.4548], ["Pb", "1b", 0.2682, 0.5, 0.9085]], "relaxed_in": "r²SCAN", "starting_structure": "a calculated one from the Open Quantum Materials Database"}, "values": {"mean_charges_e": {"Rb": 0.69, "K": 0.73, "Cd": -0.28, "Pb": -1.15}, "mean_basin_volumes_Å3": {"Rb": 33.8, "K": 27.2, "Cd": 41.7, "Pb": 60.2}}, "ground_state": {"method": "r²SCAN", "program": "our DFT code", "energy_above_hull_meV_per_atom": 3, "magnetic_order": "none"}, "run_times": {"this_property": ["Our DFT code, r²SCAN single point with Bader charges (8 atoms, 126 k-points): 68 s on 4 vCPUs (Intel Xeon)."]}}